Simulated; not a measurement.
{"formula": "C10H12N2O4Zn", "space_group": "P2/c", "property": "orbital make-up of the electronic states", "method": {"name": "r²SCAN+rVV10, with Löwdin's projections of the states", "program": "our DFT code", "known_error": "In our tests on 61 crystals, our DFT code and VASP agreed within 0.05 eV on a centre and 1 point on a share nine times in ten, but another choice of orbitals often changes a share by 10 to 60% of itself, and typically moves a centre by 0.1 eV, or by 0.3 for an early metal's d and 0.7 for a metal's p."}, "notes": ["Our DFT code projects the states on free atoms' orbitals, made orthogonal by Löwdin's method, and our own script averages over energy, so counts and shares are approximate.", "A shell's centre is the mean energy of the middle 80% of its filled states, over all its element's atoms, and its marks are the means around their 10% and 90% points. Its count includes its share of the bonds, so a formally empty shell has one too.", "What a shell has below the lowest energy that is counted, as in the 2s bands of N, O and F, is left out, so its count can be short.", "In our tests against measurement (in arXiv:1505.05245 and arXiv:2007.11150), r²SCAN put the d states of Zn and Cd 1.6 to 3.2 eV too high.", "Energies are from the valence-band top, and states are counted down to −12 eV, or −17 for Zn 3d. A shell may have gaps between its marks, so its centre is a mean and needn't be a level. Weight in a distant band can pull a mark far out, and the centre too.", "The shares of the highest filled and the lowest empty state are means over any states that are degenerate with them. Those within 0.3 eV can differ, since a flatter band nearby can outweigh that state.", "The rest of the states lies in shells that aren't named, such as most elements' outer s, or in no orbital, as between the atoms. Most metals' empty p shells aren't projected on, so their neighbours' counts and shares take in part of that weight.", "The remaining notes are on the crystal's structure and ground state.", "The gap in r²SCAN+rVV10 is typically 20 to 30% too narrow, by our tests."], "values": {"filled_shells": {"N 2p": {"electrons_per_atom": 4.1, "centre_eV": -4.73, "lower_mark_eV": -7.8, "upper_mark_eV": -0.6}, "H 1s": {"electrons_per_atom": 0.6, "centre_eV": -5.22, "lower_mark_eV": -9.2, "upper_mark_eV": -2.2}, "Zn 3d": {"electrons_per_atom": 9.9, "centre_eV": -4.06, "lower_mark_eV": -5.4, "upper_mark_eV": -2.4}, "C 2p": {"electrons_per_atom": 2.7, "centre_eV": -4.43, "lower_mark_eV": -8.9, "upper_mark_eV": -0.7}, "O 2p": {"electrons_per_atom": 4.8, "centre_eV": -2.64, "lower_mark_eV": -6.6, "upper_mark_eV": -0.2}}, "shares_within_0.3_eV_of_the_valence_band_top_percent": {"O 2p": 67, "C 2p": 21, "N 2p": 7, "Zn 3d": 3, "H 1s": 1, "the rest": 2}, "shares_within_0.3_eV_of_the_conduction_band_bottom_percent": {"C 2p": 74, "O 2p": 20, "H 1s": 1, "the rest": 4}, "shares_of_the_highest_filled_state_percent": {"O 2p": 56, "C 2p": 36, "Zn 3d": 4, "N 2p": 3, "the rest": 1}, "shares_of_the_lowest_empty_state_percent": {"C 2p": 73, "O 2p": 20, "H 1s": 1, "N 2p": 1, "the rest": 5}}, "structure": {"cell": {"a": 5.545, "b": 7.085, "c": 13.309, "beta": 105.16}, "sites": [["N", "4g", 0.1934, 0.0754, 0.3421], ["H", "4g", 0.1329, 0.0832, 0.408], ["H", "4g", 0.1735, 0.3777, 0.3307], ["H", "4g", 0.1654, 0.394, 0.0783], ["H", "4g", 0.2583, 0.2571, 0.2291], ["H", "4g", 0.3818, 0.0514, 0.3649], ["H", "4g", 0.3541, 0.1696, 0.9788], ["Zn", "2e", 0, 0.8673, 0.25], ["C", "4g", 0.1359, 0.2522, 0.2813], ["C", "4g", 0.2804, 0.239, 0.6182], ["C", "4g", 0.313, 0.4391, 0.0443], ["C", "4g", 0.3958, 0.3744, 0.5581], ["C", "4g", 0.4164, 0.3147, 0.9868], ["O", "4g", 0.1692, 0.3128, 0.6815], ["O", "4g", 0.2932, 0.0654, 0.6034]], "relaxed_in": "r²SCAN+rVV10", "starting_structure": "a measured one from the Crystallography Open Database"}, "ground_state": {"method": "r²SCAN+rVV10", "program": "our DFT code", "energy_above_hull_meV_per_atom": 122, "magnetic_order": "none"}, "run_times": {"this_property": ["Our DFT code, r²SCAN+rVV10 single point with density of states (58 atoms, 60 k-points, 400-point k-mesh for the density of states): 85 s on 16 vCPUs (AMD EPYC)."]}}